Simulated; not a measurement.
{"material": "amorphous SiO₂/largely crystalline HfO₂ with an oxide layer of Gd, at 10.9×10¹⁴ cations/cm²", "family": "thinner and thicker dipole layers between amorphous silica and largely crystalline hafnia", "design": {"dopant": "Gd", "codopant": null, "share": 50, "cations": 12}, "added_cations_1e14_per_cm2": {"Gd": 10.88}, "method": "Learned potentials made this structure. NEP89 quenched the two films, and PET-MAD relaxed them, and then, with every mass set to 25 u, melted the middle of the stack at 5000 K, held it at 3200 K for 4.5 ps, cooled it to 1400 K in 9 ps and then to 100 K, and relaxed it. r²SCAN in VASP at 420 eV (PAW, Γ point, dipole correction) then relaxed it for up to 12 steps, towards 0.12 eV/Å. Atoms tagged 0 stayed where the potentials put them, and those tagged 2 moved as one body. A threshold shift is the vacuum step of a blank, which is the same stack with a layer of HfO₂, less this stack's. The learned potential is poor for open 4f shells, so it melted Y in place of Gd, and only the DFT relaxation tells the two apart. There Gd is trivalent, with its 4f electrons held in the core, so their levels are left out of the gap. Our DFT code has no PAW file of Eu, Gd or Yb with 4f in the core, so VASP calculated these cells. The undoped ones are our DFT code's. The blank's layer has as many cations as this one. What HSE06 adds to the blank is taken from a blank with eight. No cell was tested for whether bonds still join the silica to the hafnia.", "check_against_measurements": "At this dose the method failed its check. With La, Al and Y, mean shifts from the blank were 0.37 V off, where predicting no shift gives 0.29, though the three came out in the measured order. From the stack with no layer, which wasn't the check's zero, they were 0.20 V off. The measured values were interpolated or scaled from other doses, and the other elements and quantities are unchecked at this one. Measured with Gd alone, in other stacks: about −0.35 V from a cap of unknown dose, though +0.11 V without the gate's silicon overlayer (Caraveo-Frescas et al., Applied Physics Letters, 2012).", "limits": "There is no silicon channel, gate metal or fixed charge, and the layer was put at the interface by hand. The potentials have no explicit long-range electrostatics. PET-MAD's energies favour large dipoles more than r²SCAN's do, so it probably exaggerates differences between layers. The slab's free faces can set its gap. The melt's height is fixed by an assumed volume for each oxide, which the added thickness mostly repeats.", "note": "This is one small glass. Its step scatters from glass to glass by 0.6 to 1.2 V, depending on the layer, so only the mean of many is a prediction. A state's shares are of its weight inside VASP's PAW spheres, and another division would give other shares.", "zero_of_the_shifts": "The blank only adds HfO₂ to HfO₂, which should shift nothing, yet its vacuum step lies 0.41 ± 0.05 V from that of the stack with no layer, for an unknown cause. So the zero of these shifts is unsure by about that much, and those from the blank were mostly more negative than the measured ones.", "threshold_shift_of_all_cells_V": {"mean": -0.701, "standard_error": 0.078, "cells": 128, "mean_from_the_stack_with_no_layer": -0.291}, "r2SCAN": {"vacuum_step_hafnia_less_silica_eV": -2.274, "slab_gap_eV": 2.994, "highest_filled_state_shares": {"Si": 0.0, "O": 0.88, "Hf": 0.0, "Gd": 0.12}, "lowest_empty_state_shares": {"Si": 0.0, "O": 0.14, "Hf": 0.86, "Gd": 0.0}, "threshold_shift_V": 0.129, "largest_force_left_eV_per_angstrom": 0.313, "dopants": {"Gd": {"effective_coordination_number": 5.03, "oxygen_bond_angstrom": 2.254, "share_of_its_oxygens_on_Si": 0.44, "share_of_its_oxygens_on_Hf": 0.33}}, "Si_O_Si_bridges": 43, "oxygens_on_one_Si": 11, "O_O_bonds": 0}, "structure_from_the_learned_potentials": {"cell_angstrom": [10.5, 10.5, 30.0], "elements": "Si O O Si O O Si O O O O O O O O O O O Si Si O Si O O O O Si Si O O Si O O Si Si O Si O Si Si O O O O Si Si O O O O O O O Si Si O O O Si Si Si O O Si O O O Si O O O Si O Hf Hf O Hf O O O Hf O O Hf O O O O O O Hf Hf Hf O O O O Hf O Hf Hf O O Hf Hf O O Hf O Hf Hf O Hf O Hf O Hf O O O O O Hf O O Hf O O O Hf O O O O O O O O O O O Hf O Hf O Gd Gd Gd Gd O O O Gd O O O O Gd Gd O O Gd O O Gd Gd O O O Gd Gd O O O", "tags": "110110010111001001101111011001000100010100000111100100100011011010001010111222122112212221121211222211121221122221121111221122121121211221221112111111111111111111111111111111", "positions_angstrom": [[2.827, 9.544, 10.778], [3.541, 6.644, 9.624], [6.627, 9.704, 5.202], [9.545, 1.315, 11.633], [6.968, 7.343, 9.4], [6.718, 4.893, 7.396], [4.509, 2.993, 8.11], [5.894, 2.897, 8.962], [7.6, 8.615, 7.494], [1.785, 2.153, 13.243], [5.629, 6.422, 11.329], [6.783, 10.026, 9.562], [5.556, 5.339, 5.059], [1.045, 4.351, 5.72], [3.956, 9.738, 9.638], [8.348, 3.036, 8.06], [1.243, 9.675, 5.333], [7.267, 4.72, 10.027], [10.195, 5.931, 11.141], [0.204, 8.68, 6.11], [3.401, 8.262, 11.671], [6.763, 10.438, 11.147], [4.087, 2.894, 12.39], [0.051, 6.886, 9.694], [4.457, 6.346, 7.179], [7.929, 1.182, 11.283], [4.009, 6.756, 11.182], [7.862, 9.688, 6.279], [9.864, 2.401, 6.023], [0.289, 4.572, 10.374], [4.021, 10.445, 8.219], [7.293, 3.114, 5.611], [2.915, 6.08, 5.086], [0.765, 3.134, 9.773], [3.371, 5.82, 8.242], [4.822, 3.277, 6.53], [7.117, 3.914, 8.64], [1.404, 9.157, 10.083], [1.555, 5.878, 5.976], [7.06, 6.269, 10.561], [3.652, 4.265, 8.659], [3.831, 10.454, 5.099], [1.917, 5.953, 7.557], [3.85, 1.557, 8.308], [6.113, 4.17, 6.058], [2.746, 2.045, 11.943], [9.156, 8.994, 9.717], [9.635, 4.902, 12.612], [5.473, 0.739, 11.567], [1.891, 1.73, 5.952], [5.171, 9.845, 7.237], [2.145, 2.694, 10.547], [8.015, 0.734, 6.768], [0.844, 2.901, 6.456], [8.407, 5.3, 13.679], [9.223, 9.119, 5.601], [2.683, 10.059, 7.384], [0.941, 3.118, 8.07], [0.172, 8.434, 9.282], [7.65, 8.764, 9.078], [2.395, 0.167, 5.897], [0.428, 7.007, 12.183], [7.178, 9.168, 12.007], [8.362, 2.306, 6.589], [2.724, 0.372, 11.708], [4.749, 7.971, 5.18], [0.517, 7.113, 5.718], [4.431, 6.442, 5.565], [10.242, 10.389, 11.961], [0.293, 8.938, 7.717], [10.165, 2.045, 10.303], [5.069, 9.499, 5.638], [2.343, 9.104, 19.848], [6.17, 1.989, 20.83], [1.682, 8.953, 17.26], [3.622, 9.107, 23.121], [4.74, 7.359, 23.41], [6.104, 0.356, 24.883], [10.382, 3.863, 21.262], [3.621, 5.612, 23.122], [4.737, 0.358, 23.408], [4.937, 1.885, 19.266], [5.469, 2.182, 16.706], [7.403, 9.101, 24.511], [3.622, 2.11, 23.12], [10.242, 7.418, 21.156], [8.872, 5.605, 23.122], [6.149, 2.102, 22.924], [8.547, 0.352, 24.933], [4.901, 5.915, 18.965], [8.65, 7.062, 18.97], [2.154, 9.106, 24.515], [0.63, 2.01, 20.82], [3.298, 3.86, 24.934], [3.956, 6.751, 14.678], [7.964, 2.671, 20.364], [8.547, 3.85, 24.932], [4.737, 3.86, 23.408], [8.552, 7.354, 24.939], [7.4, 2.101, 24.509], [3.764, 0.255, 19.465], [7.17, 0.288, 20.209], [6.539, 1.823, 14.221], [2.152, 2.108, 24.51], [3.599, 7.416, 19.547], [0.856, 3.858, 24.884], [8.874, 9.101, 23.121], [0.242, 9.137, 20.044], [5.273, 3.875, 21.209], [9.991, 7.353, 23.413], [9.987, 3.853, 23.409], [0.903, 9.097, 22.931], [7.402, 5.602, 24.511], [10.198, 0.326, 21.172], [6.351, 9.105, 20.787], [3.304, 7.36, 24.941], [1.395, 1.754, 17.546], [8.94, 4.526, 15.044], [9.622, 2.049, 13.078], [2.886, 0.215, 17.556], [6.15, 9.1, 22.927], [6.11, 7.354, 24.884], [0.645, 5.692, 20.765], [8.811, 9.055, 19.387], [6.106, 3.856, 24.882], [2.152, 5.608, 24.514], [2.295, 1.507, 20.032], [0.899, 2.102, 22.926], [2.431, 5.97, 20.214], [8.837, 3.779, 19.029], [6.15, 5.603, 22.926], [0.556, 1.801, 15.791], [0.9, 5.602, 22.928], [7.472, 5.21, 19.386], [9.473, 9.386, 14.36], [3.298, 0.359, 24.933], [8.871, 2.101, 23.118], [4.838, 7.365, 21.265], [0.86, 7.353, 24.889], [0.856, 0.358, 24.884], [4.86, 0.272, 21.321], [6.025, 5.693, 20.676], [7.337, 7.354, 20.612], [9.988, 0.352, 23.409], [3.283, 5.799, 12.225], [2.075, 7.148, 13.728], [0.502, 0.323, 14.08], [8.557, 0.625, 18.404], [8.046, 8.424, 15.637], [5.298, 4.787, 16.062], [0.367, 10.422, 18.258], [8.282, 6.889, 13.97], [9.128, 8.473, 12.423], [8.179, 2.845, 17.491], [6.967, 4.525, 13.396], [10.446, 2.414, 18.934], [1.855, 5.079, 14.428], [0.31, 3.608, 14.183], [3.94, 4.689, 14.057], [2.532, 3.299, 17.536], [7.662, 7.104, 17.342], [4.541, 3.667, 17.902], [7.7, 10.439, 16.662], [3.228, 7.7, 17.568], [7.045, 3.421, 15.619], [5.081, 6.986, 16.44], [0.338, 7.847, 18.37], [10.027, 5.47, 19.097], [5.02, 9.075, 19.262], [5.818, 0.397, 15.652], [6.296, 2.592, 12.251], [8.52, 6.515, 11.236], [1.569, 8.957, 15.307], [5.924, 8.712, 15.513]]}, "structure_after_r2SCAN": {"cell_angstrom": [10.5, 10.5, 30.0], "elements": "Si O O Si O O Si O O O O O O O O O O O Si Si O Si O O O O Si Si O O Si O O Si Si O Si O Si Si O O O O Si Si O O O O O O O Si Si O O O Si Si Si O O Si O O O Si O O O Si O Hf Hf O Hf O O O Hf O O Hf O O O O O O Hf Hf Hf O O O O Hf O Hf Hf O O Hf Hf O O Hf O Hf Hf O Hf O Hf O Hf O O O O O Hf O O Hf O O O Hf O O O O O O O O O O O Hf O Hf O Gd Gd Gd Gd O O O Gd O O O O Gd Gd O O Gd O O Gd Gd O O O Gd Gd O O O", "tags": "110110010111001001101111011001000100010100000111100100100011011010001010111222122112212221121211222211121221122221121111221122121121211221221112111111111111111111111111111111", "positions_angstrom": [[2.794, 9.53, 10.775], [3.537, 6.685, 9.589], [6.627, 9.704, 5.202], [9.528, 1.308, 11.477], [6.916, 7.317, 9.39], [6.718, 4.893, 7.396], [4.509, 2.993, 8.11], [5.893, 2.894, 8.977], [7.6, 8.615, 7.494], [1.954, 2.283, 13.278], [5.576, 6.406, 11.322], [6.727, 9.981, 9.567], [5.556, 5.339, 5.059], [1.045, 4.351, 5.72], [3.926, 9.767, 9.653], [8.348, 3.036, 8.06], [1.243, 9.675, 5.333], [7.219, 4.69, 10.051], [10.176, 5.911, 11.08], [0.204, 8.68, 6.11], [3.382, 8.25, 11.662], [6.712, 10.444, 11.136], [4.131, 2.913, 12.166], [0.003, 6.853, 9.62], [4.457, 6.346, 7.179], [7.91, 1.164, 11.169], [3.959, 6.737, 11.157], [7.862, 9.688, 6.279], [9.864, 2.401, 6.023], [0.262, 4.549, 10.327], [4.021, 10.445, 8.219], [7.293, 3.114, 5.611], [2.915, 6.08, 5.086], [0.732, 3.119, 9.723], [3.371, 5.82, 8.242], [4.822, 3.277, 6.53], [7.117, 3.914, 8.64], [1.385, 9.117, 10.075], [1.555, 5.878, 5.976], [7.012, 6.256, 10.569], [3.652, 4.265, 8.659], [3.831, 10.454, 5.099], [1.917, 5.953, 7.557], [3.85, 1.557, 8.308], [6.113, 4.17, 6.058], [2.768, 2.053, 11.89], [9.119, 8.959, 9.711], [9.627, 4.919, 12.548], [5.437, 0.775, 11.538], [1.891, 1.73, 5.952], [5.171, 9.845, 7.237], [2.077, 2.633, 10.521], [8.015, 0.734, 6.768], [0.844, 2.901, 6.456], [8.386, 5.336, 13.579], [9.223, 9.119, 5.601], [2.683, 10.059, 7.384], [0.941, 3.118, 8.07], [0.147, 8.412, 9.262], [7.61, 8.735, 9.072], [2.395, 0.167, 5.897], [0.409, 7.006, 12.081], [7.105, 9.208, 12.053], [8.362, 2.306, 6.589], [2.653, 0.35, 11.754], [4.749, 7.971, 5.18], [0.517, 7.113, 5.718], [4.431, 6.442, 5.565], [10.223, 10.388, 11.81], [0.293, 8.938, 7.717], [10.101, 2.021, 10.132], [5.069, 9.499, 5.638], [2.116, 8.986, 19.53], [5.929, 1.894, 20.522], [1.492, 8.869, 17.047], [3.405, 8.994, 22.802], [4.523, 7.246, 23.091], [5.888, 0.243, 24.563], [10.167, 3.756, 20.952], [3.404, 5.499, 22.803], [4.52, 0.245, 23.088], [4.788, 1.706, 18.888], [5.048, 2.101, 16.09], [7.186, 8.988, 24.192], [3.405, 1.997, 22.801], [10.022, 7.295, 20.855], [8.656, 5.492, 22.803], [5.932, 1.989, 22.605], [8.33, 0.239, 24.614], [4.71, 5.843, 18.703], [8.451, 6.963, 18.743], [1.938, 8.993, 24.196], [0.428, 1.899, 20.525], [3.081, 3.746, 24.615], [3.974, 6.684, 14.423], [7.723, 2.603, 20.198], [8.33, 3.737, 24.613], [4.52, 3.747, 23.089], [8.335, 7.24, 24.62], [7.183, 1.988, 24.189], [3.565, 0.133, 19.152], [6.94, 0.197, 19.948], [6.69, 1.9, 13.85], [1.935, 1.995, 24.191], [3.382, 7.299, 19.261], [0.639, 3.745, 24.565], [8.657, 8.988, 22.802], [0.012, 9.045, 19.757], [5.018, 3.765, 20.897], [9.774, 7.24, 23.094], [9.77, 3.74, 23.09], [0.686, 8.984, 22.612], [7.186, 5.489, 24.192], [10.003, 0.225, 20.892], [6.137, 9.005, 20.487], [3.087, 7.247, 24.622], [1.213, 1.663, 17.37], [8.859, 4.552, 14.963], [9.731, 2.087, 12.872], [2.658, 0.126, 17.313], [5.934, 8.986, 22.608], [5.893, 7.24, 24.565], [0.444, 5.587, 20.464], [8.584, 8.964, 19.137], [5.889, 3.743, 24.563], [1.935, 5.495, 24.195], [2.088, 1.408, 19.726], [0.682, 1.989, 22.607], [2.219, 5.864, 19.922], [8.616, 3.694, 18.87], [5.933, 5.49, 22.607], [0.376, 1.727, 15.638], [0.683, 5.489, 22.609], [7.296, 5.144, 19.184], [9.481, 9.438, 14.266], [3.081, 0.246, 24.613], [8.655, 1.988, 22.799], [4.608, 7.266, 20.981], [0.644, 7.24, 24.57], [0.64, 0.245, 24.564], [4.621, 0.183, 21.015], [5.799, 5.599, 20.387], [7.094, 7.278, 20.346], [9.771, 0.239, 23.09], [3.171, 5.725, 12.09], [2.025, 7.146, 13.649], [0.579, 0.314, 13.884], [8.334, 0.582, 18.126], [7.966, 8.471, 15.504], [5.206, 4.762, 15.876], [0.159, 10.329, 18.044], [8.289, 6.918, 13.884], [9.116, 8.484, 12.332], [7.813, 2.808, 17.379], [6.953, 4.614, 13.218], [10.202, 2.315, 18.675], [1.765, 5.116, 14.412], [0.246, 3.605, 14.174], [3.797, 4.55, 13.926], [2.284, 3.243, 17.324], [7.412, 7.08, 17.163], [4.356, 3.522, 17.56], [7.453, 10.543, 16.334], [3.007, 7.592, 17.305], [6.934, 3.398, 15.38], [5.004, 6.98, 16.24], [0.083, 7.76, 18.086], [9.821, 5.363, 18.824], [4.796, 8.962, 18.974], [5.678, 0.374, 14.973], [6.336, 2.768, 11.908], [8.49, 6.495, 11.182], [1.515, 8.946, 15.116], [5.852, 8.678, 15.207]]}, "run_times": ["melt and quench of 2 cells with the learned potential PET-MAD, 64 runs (174 atoms): 2,160 to 6,438 s each on 4 vCPUs (AMD EPYC, Intel Xeon).", "r²SCAN relaxation in VASP, 128 runs (174 atoms): 1,332 to 7,507 s each on 16 vCPUs (AMD EPYC, Intel Xeon).", "HSE06 single point in VASP, 4 runs (174 atoms): 1,498 to 1,744 s each on 16 vCPUs (AMD EPYC)."]}